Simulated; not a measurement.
{"formula": "V6Rh5Ir", "space_group": "C2/m", "property": "orbital make-up of the electronic states", "method": {"name": "r²SCAN, with Löwdin's projections of the states", "program": "our DFT code", "known_error": "In our tests on 61 crystals, our DFT code and VASP agreed within 0.05 eV on a centre and 1 point on a share nine times in ten, but another choice of orbitals often changes a share by 10 to 60% of itself, and typically moves a centre by 0.1 eV, or by 0.3 for an early metal's d and 0.7 for a metal's p."}, "notes": ["Our DFT code projects the states on free atoms' orbitals, made orthogonal by Löwdin's method, and our own script averages over energy, so counts and shares are approximate.", "A shell's centre is the mean energy of the middle 80% of its filled states, over all its element's atoms, and its marks are the means around their 10% and 90% points. Its count includes its share of the bonds, so a formally empty shell has one too.", "Energies are from the Fermi level, and states are counted down to −12 eV, or −17 for V 3d. A shell may have gaps between its marks, so its centre is a mean and needn't be a level. Weight in a distant band can pull a mark far out, and the centre too.", "Densities of states are of both spins, and are converged to about 5%, except beside narrow peaks and in dips. Those at the Fermi level are averaged over about 0.1 eV, so beside a steep edge they take in its tail.", "The rest of the states lies in shells that aren't named, such as most elements' outer s, or in no orbital, as between the atoms. Most metals' empty p shells aren't projected on, so their neighbours' counts and shares take in part of that weight.", "These states are calculated without spin–orbit coupling, which would split Ir 5d.", "The remaining notes are on the crystal's structure and ground state.", "r²SCAN can give a metal moments that are too large, or that the real one lacks, and can choose the wrong order."], "caution": "The crystal's structure or ground state is in some doubt; see the notes after the results.", "structure": {"cell": {"a": 13.508, "b": 3.979, "c": 7.103, "beta": 121.43}, "sites": [["V", "4i", 0.1505, 0, 0.9013], ["V", "4i", 0.1792, 0, 0.4304], ["V", "4i", 0.4726, 0, 0.7218], ["Rh", "2a", 0, 0, 0], ["Rh", "4i", 0.3329, 0, 0.3015], ["Rh", "4i", 0.3338, 0, 0.8654], ["Ir", "2c", 0, 0, 0.5]], "relaxed_in": "r²SCAN", "starting_structure": "a calculated one from the Alexandria database"}, "values": {"filled_shells": {"V 3d": {"electrons_per_atom": 3.8, "centre_eV": -2.3, "lower_mark_eV": -5.0, "upper_mark_eV": -0.5}, "Rh 4d": {"electrons_per_atom": 8.2, "centre_eV": -3.51, "lower_mark_eV": -5.3, "upper_mark_eV": -1.5}, "Ir 5d": {"electrons_per_atom": 7.9, "centre_eV": -3.83, "lower_mark_eV": -5.5, "upper_mark_eV": -1.6}}, "states_at_the_fermi_level_per_eV_per_atom": 0.51, "mean_states_per_eV_per_atom_in_ranges_from_the_fermi_level": {"−1.5 to 0 eV": 0.91, "−0.3 to 0 eV": 0.56, "0 to 0.3 eV": 0.85, "0 to 1.5 eV": 1.41}, "shares_at_the_fermi_level_percent": {"V 3d": 67, "Rh 4d": 20, "Ir 5d": 3, "the rest": 10}, "states_at_the_fermi_level_per_eV_per_atom_of_its_element": {"V 3d": 0.69, "Rh 4d": 0.24, "Ir 5d": 0.19}}, "ground_state": {"method": "r²SCAN", "program": "our DFT code", "energy_above_hull_meV_per_atom": 26, "magnetic_order": "ferrimagnetic", "kind_of_order_is_decided_in_this_method": false}, "notes_on_the_results": {"notes": ["Within 1.5 eV of the Fermi level the density of states, per eV and atom and averaged over about 0.1 eV, is highest (1.69) at +1.10 eV. Within 1.5 eV of the Fermi level it is lowest (0.51) at the Fermi level.", "The remaining notes are on the crystal's structure and ground state.", "The crystal's relaxation began in space group Immm with 12 atoms in the primitive cell, and didn't keep that symmetry.", "The magnetic order is undecided, since the lowest states are too close to rank with confidence.", "Against the structure on which the magnetic orders were first compared, the lowest one's relaxation strains the crystal by up to 2.7% and shifts atoms by up to 0.32 Å."]}, "run_times": {"this_property": ["Our DFT code, r²SCAN single point with density of states (12 atoms, 10×10×10 k-mesh, 19×19×19 k-mesh for the density of states, spin-polarised): 6.7 min on 16 vCPUs (AMD EPYC)."]}}